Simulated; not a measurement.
{"formula": "Ca2Ru2Zn15", "space_group": "R-3m", "property": "Mössbauer parameters", "of": {"nucleus": "99Ru"}, "method": {"name": "r²SCAN", "program": "dft", "known_error": "In our tests its isomer shifts missed 11 measured ones by 0.06 mm/s on average, of a range of 1.9."}, "notes": ["The parameters are for atoms at rest. Velocities are for the γ ray of 89.4 keV. The coupling is eQVzz, for the excited level's tabulated quadrupole moment Q of +231 mb (Stone, IAEA, INDC(NDS)-0833, 2021).", "The hyperfine field rests on the calculated magnetic order, leaves out its orbital and dipolar parts, which can be as large, and isn't given as a value. In our tests on two oxides, with parallel spins, it was 0.9 and 2.9 times the measured one.", "The isomer shift is against Ru metal, from the density at the nucleus by a straight line that is fitted to the measured shifts of 11 sites. Four of those are complex ions, which we calculated in salts of our own choice. We haven't compared this nucleus's calculated couplings with measured ones.", "The gradients are those of the magnetic state, whose order, uneven filling of the orbitals or slight distortion can give a site a gradient or an asymmetry that the structure's symmetry forbids.", "The remaining notes are on the crystal's structure and ground state.", "r²SCAN can give a metal moments that are too large, or that the real one lacks, and can choose the wrong order."], "caution": "The crystal's structure or ground state is in some doubt; see the notes after the results.", "values": {"sites": {"Ru": {"isomer_shift_mm_per_s": -0.49, "quadrupole_coupling_mm_per_s": 0.81, "Vzz_1e21_V_per_m2": 10.5, "asymmetry": 0.01, "Vzz_axis": "along c (towards a neighbouring Ru)", "contact_hyperfine_field_T": null}}}, "structure": {"cell": {"a": 8.954, "c": 12.797}, "sites": [["Ca", "6c", 0, 0, 0.3404], ["Ru", "6c", 0, 0, 0.0964], ["Zn", "9d", 0.5, 0, 0.5], ["Zn", "18f", 0.2878, 0, 0], ["Zn", "18h", 0.1644, 0.8356, 0.1807]], "relaxed_in": "r²SCAN", "starting_structure": "a calculated one from the Alexandria database"}, "ground_state": {"method": "r²SCAN", "program": "dft", "energy_above_hull_meV_per_atom": 46, "magnetic_order": "antiferromagnetic", "kind_of_order_is_decided_in_this_method": false}, "notes_on_the_results": {"notes": ["At Ru the calculation gives a contact hyperfine field of size 10.6 T.", "By Löwdin's projections, Ru's d orbitals hold 7.83 electrons, and dxy + dx²−y² − (dxz + dyz)/2 − dz² is +0.31, with z along the axis of Vzz. These counts move charge from anions to cations, so they compare only between sites with like neighbours, and to about 0.03 electron. A positive imbalance makes Vzz more positive, but uneven p orbitals, which aren't counted, often outweigh it.", "The remaining notes are on the crystal's structure and ground state.", "The magnetic order is undecided, since the lowest states are too close to rank with confidence.", "The ground state leaves out spin–orbit coupling, which is strong on Ru, and can change or remove the moments, and with them the order and any gap."]}, "run_times": {"this_property": ["r²SCAN single point with electric field gradients, 2 runs (38 atoms, spin-polarised): 71 s (96 k-points) and 1.8 min (192 k-points) on 16 vCPUs (AMD EPYC).", "r²SCAN single point (38 atoms, 200 k-points, spin-polarised): 2.8 min on 16 vCPUs (AMD EPYC).", "Together these used 92 vCPU-minutes."]}}